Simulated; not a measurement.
{"formula": "Sr2ScO3I", "space_group": "P4/nmm", "property": "one free layer's structure and bands, and the energy to peel it off the crystal", "method": {"name": "r²SCAN+rVV10, with HSE06 for the gap that is marked so", "program": "dft", "known_error": "In our tests its exfoliation energies lay within the wide scatter of measurements for three crystals and 35% under the one measurement for a fourth, the gaps of 11 monolayers were on average a fifth narrower than tunnelling spectra give on a substrate (which itself narrows them), and the ionisation energies of three dichalcogenides were within 0.15 eV of the usual values on a substrate, so that with the narrow gaps their affinities came out 0.4 to 0.6 eV too large, while wide-gap BN's ionisation energy was 1.5 eV too small. Those tests were all without HSE06."}, "notes": ["The layer's other figures leave out spin–orbit coupling.", "The shortest contact between the crystal's layers is I–I.", "The layer was relaxed with about 14 Å of vacuum between its images, keeping its symmetry, and wasn't tested for distortions or unstable vibrations. Its cell is converged to about 0.3% by its stress, with any steps made between relaxations in fixed cells.", "The space group and the ground state are the bulk crystal's, as are the sizes of the errors in the later notes, though their warnings about the method hold for the layer too.", "The remaining notes are on the crystal's structure and ground state.", "The gap in r²SCAN+rVV10 is typically 20 to 30% too narrow, by our tests.", "With spin–orbit coupling a gap in r²SCAN+rVV10 is usually too narrow, so it needn't be nearer the real one than the gap without."], "caution": "Some of these results are doubtful; see the notes after them.", "structure": {"free_layer": {"layer_group_in_its_standard_setting": "p4/nmm", "cell": {"a": 4.102, "b": 4.102, "gamma": 90.0}, "columns": ["element", "x", "y", "height_Å"], "atoms": [["Sr", 0.5, 0.5, -4.848], ["Sr", 0.5, 0.5, -1.35], ["Sr", 0.0, 0.0, 1.35], ["Sr", 0.0, 0.0, 4.848], ["Sc", 0.0, 0.0, -2.999], ["Sc", 0.5, 0.5, 2.999], ["O", 0.0, 0.5, -3.307], ["O", 0.5, 0.0, -3.307], ["O", 0.0, 0.0, -1.036], ["O", 0.5, 0.5, 1.036], ["O", 0.0, 0.5, 3.307], ["O", 0.5, 0.0, 3.307], ["I", 0.0, 0.0, -6.523], ["I", 0.5, 0.5, 6.523]], "relaxed_in": "r²SCAN+rVV10"}, "bulk_crystal": {"origin_choice": 2, "cell": {"a": 4.102, "c": 16.128}, "sites": [["Sr", "2c", 0.25, 0.25, 0.0837], ["Sr", "2c", 0.25, 0.25, 0.3006], ["Sc", "2c", 0.25, 0.25, 0.8141], ["O", "2c", 0.25, 0.25, 0.9358], ["O", "4f", 0.75, 0.25, 0.205], ["I", "2c", 0.25, 0.25, 0.5964]], "relaxed_in": "r²SCAN+rVV10", "starting_structure": "a guess, made by putting other elements into another crystal's structure, and relaxing or resizing it with learned potentials"}}, "values": {"exfoliation_energy_meV_per_Å2": 16.1, "exfoliation_energy_meV_per_atom": 19, "layer_band_gap_eV": 4.41, "layer_gap_is_direct": null, "layer_least_direct_gap_eV": 4.45, "layer_least_direct_gap_at": "Γ", "layer_band_gap_hse06_eV": 5.07, "layer_band_gap_with_spin_orbit_eV": 4.15, "layer_ionisation_energy_eV": 6.84, "layer_electron_affinity_eV": 2.43, "layer_magnetic_order": "none", "layer_thickness_between_outermost_nuclei_Å": 13.05, "layer_strain_when_freed_percent": 0.0, "layer_spacing_in_the_crystal_Å": 16.13, "shortest_contact_between_layers_Å": 4.25}, "ground_state": {"method": "r²SCAN+rVV10", "program": "dft", "energy_above_hull_meV_per_atom": 0, "magnetic_order": "none"}, "notes_on_the_results": {"notes": ["The layer's gap comes out indirect, with its valence top at X and its conduction bottom at Γ, but by under 0.1 eV, too little for the method to settle.", "In HSE06, by the DFT code, at the same positions and without spin–orbit coupling, the layer's gap is 5.07 eV, direct or nearly so. The crystal's gap in HSE06 is 4.98 eV.", "In the DFT code's r²SCAN+rVV10, the layer's gap is 4.15 eV with spin–orbit coupling and 4.41 eV without."]}, "run_times": {"this_property": ["r²SCAN+rVV10 single point, 5 runs (14 atoms): from 11 s (25 k-points, cell with vacuum) to 21 s (72 k-points) on 4 vCPUs (Intel Xeon), summing to 75 s.", "r²SCAN+rVV10 relaxation in a fixed cell, 2 runs (14 atoms, 36 k-points, cell with vacuum, 5 steps): 7 to 9 s each on 16 vCPUs (Intel Xeon).", "r²SCAN+rVV10 single point with band energies, 2 runs (14 atoms, bands at 35 k-points, cell with vacuum): 18 s (32 k-points) and 53 s (36 k-points) on 16 vCPUs (Intel Xeon).", "r²SCAN+rVV10 single point with band energies, 4 runs (14 atoms, cell with vacuum): from 12 s (36 k-points, bands at 5 k-points) to 21 s (36 k-points, bands at 14 k-points) on 4 vCPUs (Intel Xeon), summing to 66 s.", "HSE06 single point with band energies, 2 runs (14 atoms, bands at 3 k-points): 18 s (25 k-points, cell with vacuum) and 29 s (36 k-points) on 16 vCPUs (Intel Xeon).", "r²SCAN+rVV10+SOC single point with band energies, 2 runs (14 atoms, 25 k-points, cell with vacuum): 8 s (bands at 10 k-points) and 21 s (with a search for the band edges over many further k-points) on 16 vCPUs.", "Together these used 53 vCPU-minutes."]}}